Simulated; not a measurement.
{"step": "CHCHCHC* → CHCHC* + CH*", "face": "CsCl-type RuSi(110)", "about": "Part of a network of reactions for the thermal atomic layer deposition of RuSi on itself. The slab was cut from the crystal at rev-vdW-DF2's lattice (a = 2.931 Å), and is 6.3 Å thick, with its lowest 50% of atoms held and Ru and Si outermost. In rev-vdW-DF2 it had the lowest surface energy of 8 endings of 5 low-index faces that aren't polar, each in its smallest cell, at chemical potentials midway between those of the film's equilibria with its two neighbouring solids. In rev-vdW-DF2's tests of this slab with Cl, CO and an adatom, a finer k-mesh than the energies' moved an energy of adsorption by up to 0.03 eV (1.5%), a wider cell (where the site was the same) by 0.02 eV (1.1%), and more held layers by 0.04 eV (2.2%), where the percentages are of those energies' mean size. The film is taken to be this form of the crystal, though it may grow in another, or be amorphous.", "method": "Plane-wave PAW DFT in our DFT code. rev-vdW-DF2 made the structures and vibrations, from starts that learned potentials proposed, and r²SCAN+rVV10, optB88-vdW and RPBE are single points on those structures. optB88-vdW is close kin to rev-vdW-DF2, so their agreement shows little, and RPBE has no dispersion, so it binds large fragments too weakly. A star marks what is adsorbed. Each fragment is alone in its cell on a clean face, where a film that grows is crowded and rough. Energies are electronic, with no zero-point energy unless they say so. The slab is Ru32Si32, with its lowest 32 atoms held, in a cell of 0.97 nm² by 22.5 Å, with a dipole correction. Its k-mesh is 2×2 shifted for structures and 3×3 for energies, which are extrapolated from a Gaussian smearing of 0.2 eV. Each energy had a search for lower electronic states. rev-vdW-DF2's also tested for a magnet, and the other methods have spin only where it found one. Wavenumbers are with the slab held still, so by the reduced mass the stretch of a bond to one of its atoms is too low, by up to about half where that atom is much the lighter. Reactants and products are each at their lowest found, and apart, from runs that aren't among those timed here. Atoms count as bonded within 1.22 times the sum of their covalent radii plus 0.1 Å, and hollows of different stacking aren't told apart.", "search": "The learned potential PET-MAD began 18 scans and 40 guesses with the bonds half made, and refined the lowest, which it also tried at 24 other places. Another learned potential climbed from 32 copies of the lowest tops. DFT tried 3 of the lowest paths, and a lower one may exist. Moves between sites and conformers are taken to be faster than the step. One calculator jumped between all these structures, which is the likely cause of any warning on its trajectory's energy.", "known_errors": ["Against 15 barriers of small molecules on Ru, Rh, Ir and NiAl, derived from measurements (three are those of functionals that match molecular beams, one of them RPBE), the mean absolute error was 0.41 eV (46% of the mean size) in rev-vdW-DF2, 0.50 (55%) in r²SCAN+rVV10, 0.35 (39%) in optB88-vdW and 0.16 (18%) in RPBE. On average rev-vdW-DF2 put the 7 from the gas 0.56 eV (77%) too low, the 5 splittings on the surface 0.29 eV (31%) too low and the 3 recombinations 0.28 eV (22%) too high. In rev-vdW-DF2, 29 differences between them of over 0.2 eV (0.87 on average) were 58% off, and 86% had the right sign. So rev-vdW-DF2 missed our pass mark (0.2 eV and 25%, with differences under 50% off and 85% right in sign). RPBE met it. Trends between faces are barely tested. No measured case had a halogen, a precursor or a large ligand, or was on Mo or a silicide.", "A random 162 steps were searched again on PET-MAD alone, about three times as hard and from another seed. In rev-vdW-DF2 its top was over 0.1 eV lower (about 14% of a typical barrier) in 24, and that much higher in 11. Only 10 of the lower ones were converged saddles that lead to the products, and those were at most 0.5 eV lower.", "As a test of the program alone, VASP made r²SCAN+rVV10 single points on the same structures for 1099 steps of smaller fragments without spin. Its barriers differed from our DFT code's by a mean 0.004 eV (0.6% of their mean size), and by at most 0.03."], "outcome": "The top is a saddle that was converged on DFT's forces, with a negative curvature along its mode. DFT relaxations from its two sides gave the structures before and after it. Those could stop at 0.05 eV/Å, so either may be a shelf and no true minimum.", "top_above_the_reactants_eV": {"rev-vdW-DF2": 1.54, "r²SCAN+rVV10": 1.6, "optB88-vdW": 1.63, "RPBE": 1.57, "range": "0.09 eV, 6% of their mean size (0.09 eV without RPBE)"}, "reaction_energy_eV": {"rev-vdW-DF2": 0.31, "r²SCAN+rVV10": 0.36, "optB88-vdW": 0.23, "RPBE": 0.34, "range": "0.13 eV, 42% of their mean size (0.13 eV without RPBE)", "signs": "agree"}, "rates": {"about": "By transition-state theory, at kT/h over the highest in free energy of the top and the two sides, with no tunnelling, diffusion or count of equivalent paths. Where two fragments meet, a constant is per site, and is to be multiplied by both coverages. The adsorbate's atoms vibrate harmonically on a rigid slab, with imaginary modes and those under 50 cm⁻¹ raised to that, which understates the entropy of what is loosely bound.", "°C": [200, 300, 400], "forward": {"rev-vdW-DF2_zero_point_change_to_the_top_eV": -0.1, "rev-vdW-DF2_prefactor_over_the_top_at_300_°C_per_s": "7.8e+12", "log10_rate_constant_per_s": {"rev-vdW-DF2": [-2.6, 0.2, 2.1], "r²SCAN+rVV10": [-3.2, -0.3, 1.7], "optB88-vdW": [-3.5, -0.6, 1.5], "RPBE": [-2.8, 0.0, 1.9], "range": [0.9, 0.8, 0.6], "range_without_RPBE": [0.9, 0.8, 0.6]}}, "backward": {"rev-vdW-DF2_zero_point_change_to_the_top_eV": -0.04, "rev-vdW-DF2_prefactor_over_the_top_at_300_°C_per_s": "1.0e+13", "log10_rate_constant_per_s": {"rev-vdW-DF2": [0.2, 2.5, 4.1], "r²SCAN+rVV10": [0.2, 2.5, 4.1], "optB88-vdW": [-1.5, 1.1, 2.9], "RPBE": [0.3, 2.6, 4.2], "range": [1.8, 1.5, 1.3], "range_without_RPBE": [1.7, 1.4, 1.2]}}}, "in_rev-vdW-DF2": {"apart": {"CHCHCHC*": "C to 2 Ru and 1 Si; C to 1 Ru (×2); C to 1 Ru and 1 Si", "CH*": "C to 2 Ru and 1 Si", "CHCHC*": "C to 2 Ru and 1 Si; C to 1 Ru; C to 1 Ru and 1 Si"}, "along_the_path": {"before": {"eV_against_the_top_on_the_structures_mesh": -1.39, "parting_C4–C6_Å": 1.39, "bonded": "C to 2 Ru and 1 Si; C to 1 Ru; C to 1 Ru and 1 Si"}, "top": {"eV_against_the_top_on_the_structures_mesh": 0.0, "parting_C4–C6_Å": 2.14, "bonded": "C to 2 Ru and 1 Si (×2); C to 1 Ru; C to 1 Ru and 1 Si"}, "after": {"eV_against_the_top_on_the_structures_mesh": -0.97, "parting_C4–C6_Å": 3.22, "bonded": "C to 2 Ru and 1 Si (×2); C to 1 Ru; C to 1 Ru and 1 Si"}}, "at_the_top": {"bonds_to_the_slab_Å": {"C1–Si(s)": [1.82], "C1–Ru(s)": [2.06, 2.19], "C2–Ru(s)": [2.22], "C4–Si(s)": [2.0], "C4–Ru(s)": [2.26], "C6–Si(s)": [1.92], "C6–Ru(s)": [2.05, 2.24]}, "own_bonds_Å": {"C1–C2": 1.43, "C2–H3": 1.1, "C2–C4": 1.43, "C4–H5": 1.09, "C6–H7": 1.09}, "bader_charge_e": -2.26, "bader_charges_e": {"C1": -1.02, "C2": -0.05, "H3": 0.06, "C4": -0.54, "H5": 0.07, "C6": -0.88, "H7": 0.09}, "work_function_eV": {"clean": 5.14, "with_it": 4.53}, "d_band_centre_of_the_bonded_atoms_when_clean_eV": -1.33, "largest_move_of_a_slab_atom_Å": 0.35, "wavenumbers_cm-1": "228i 246 291 391 409 422 463 543 583 635 701 814 846 921 1047 1164 1199 1322 3019 3039 3052", "structure_Å": "C1 0.00 0.00 1.05; C2 0.82 0.71 1.98; H3 1.25 0.24 2.87; C4 1.20 2.05 1.65; H5 1.89 2.56 2.32; C6 -0.30 3.53 1.25; H7 -0.32 3.75 2.32; Si(s) -1.16 0.84 -0.07; Ru(s) 1.81 0.63 -0.01; Ru(s) 0.11 -1.72 -0.07; Si(s) 0.99 3.03 -0.09; Ru(s) -0.07 5.33 -0.07; Ru(s) -1.80 3.17 -0.11"}}, "run_times": ["a search for a fragment's poses with the learned potential PET-MAD (71 atoms): 499 s on 16 vCPUs (AMD EPYC).", "a search for a step's saddles with the learned potential PET-MAD (71 atoms): 260 s on 16 vCPUs (AMD EPYC).", "rev-vdW-DF2 search for a saddle and its ends in our DFT code, with the learned potential PET-MAD choosing the steps (71 atoms): 408 s on 16 vCPUs (AMD EPYC).", "rev-vdW-DF2 relaxation of a slab in our DFT code (64 atoms): 22 s on 16 vCPUs (AMD EPYC).", "rev-vdW-DF2 single point on a slab in our DFT code, with a search for lower electronic states, 3 runs (64 to 71 atoms): 13 to 132 s each on 16 vCPUs (AMD EPYC).", "r²SCAN+rVV10 single point on a slab in our DFT code, with a search for lower electronic states, 2 runs (64 to 71 atoms): 57 to 97 s each on 16 vCPUs (AMD EPYC).", "optB88-vdW single point on a slab in our DFT code, with a search for lower electronic states, 2 runs (64 to 71 atoms): 25 to 29 s each on 16 vCPUs (AMD EPYC).", "RPBE single point on a slab in our DFT code, with a search for lower electronic states, 2 runs (64 to 71 atoms): 15 to 22 s each on 16 vCPUs (AMD EPYC).", "searches for saddles and their ends with a learned potential, and not DFT (71 atoms): 18 s on one shared H100.", "rev-vdW-DF2 force constants of an adsorbate by finite differences in our DFT code, 2 runs (71 atoms): 142 to 190 s each on 16 vCPUs (AMD EPYC)."]}